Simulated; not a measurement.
{"formula": "Ag2Cr2O7", "space_group": "C2/m", "property": "phonon spectrum", "method": {"name": "harmonic phonons by finite displacements in r²SCAN", "program": "The DFT code for the forces and phonopy 4.13 for the interpolation, with our own scripts for the force constants and sums", "known_error": "In our tests of r²SCAN on insulators without moments, the highest optical frequency at Γ, without any longitudinal shift, was typically 1.3% from the measured one (91 crystals) and the entropy at 298 K 1.2% (62), with nine in ten within about 6 and 4%, but one soft polar mode was 30% too low."}, "notes": ["The force constants are from frozen waves at 6 distinct wavevectors, on a superlattice that is at least 9 Å across.", "The LO–TO splitting is from Born charges and ε∞ found by perturbation theory with r²SCAN.", "The optical frequencies at Γ are without the shift of the longitudinal modes.", "The sums over the modes are given whether or not the crystal survives to each temperature, and leave out anharmonicity and thermal expansion.", "An instability between the calculated wavevectors could be missed, as could a weak one to a uniform strain.", "The Debye temperature is that of a Debye spectrum with the same mean frequency, and can lie far from the usual one, which rests on the sound waves.", "The dispersion's lines are in the reciprocal axes of the conventional cell, and run from Γ up to the wave that doubles the primitive cell. A point with * is interpolated, which is least sure for the lowest branches, and can make a real mode imaginary. At ζ = 0 the longitudinal modes have their shift for that direction. On a superlattice under 10 Å across, a low mode with * can be off by half or more, as one was in our test of HfVGe. Here the interpolation may well make the lowest modes too soft.", "Wavevectors q are in the reciprocal axes of the conventional cell. After ≡ comes the shortest equivalent one.", "The remaining notes are on the crystal's structure and ground state.", "The gap in r²SCAN is typically 20 to 30% too narrow, by our tests."], "caution": "Some of these results are doubtful; see the notes after them.", "values": {"has_imaginary_modes": null, "highest_frequency_cm-1": 979, "optical_frequencies_at_gamma_cm-1": [56, 58, 65, 77, 79, 88, 100, 119, 166, 174, 196, 210, 248, 262, 266, 321, 333, 354, 364, 372, 373, 388, 490, 797, 895, 899, 901, 915, 924, 937], "highest_longitudinal_frequency_at_gamma_cm-1": 975, "frequencies_at_zone_boundary_cm-1": {"q = (1, 0, 1/2) ≡ (0, 1, 1/2)": [17, 44, 50, 53, 58, 68, 73, 80, 80, 94, 118, 171, 178, 189, 212, 242, 262, 270, 318, 332, 355, 366, 373, 375, 388, 487, 817, 899, 903, 913, 927, 932, 939], "q = (1/2, 1/2, 1/2)": [35, 46, 52, 55, 58, 77, 87, 88, 114, 115, 123, 133, 155, 180, 204, 221, 258, 271, 326, 331, 359, 361, 385, 390, 391, 482, 842, 894, 900, 905, 920, 937, 947], "q = (1/2, 1/2, 0)": [35, 42, 54, 58, 66, 78, 91, 94, 105, 112, 123, 127, 154, 184, 202, 226, 256, 276, 330, 333, 361, 364, 371, 389, 390, 482, 841, 896, 904, 912, 922, 927, 943], "q = (1, 0, 0) ≡ (0, 1, 0)": [48, 48, 50, 65, 77, 80, 92, 106, 107, 116, 122, 132, 134, 135, 177, 260, 260, 272, 327, 331, 356, 366, 369, 386, 396, 491, 832, 890, 896, 900, 907, 927, 958], "q = (0, 0, 1/2)": [51, 59, 60, 60, 71, 75, 90, 100, 119, 120, 120, 120, 128, 136, 170, 252, 273, 278, 319, 335, 356, 363, 374, 389, 396, 491, 819, 887, 904, 905, 909, 919, 979]}, "dispersion_cm-1": {"(ζ, 0, 0)": {"ζ = 0": [0, 0, 0, 56, 58, 69, 77, 79, 88, 100, 119, 168, 174, 196, 210, 248, 262, 266, 324, 333, 355, 365, 372, 373, 388, 490, 867, 895, 901, 906, 924, 937, 944], "ζ = 1/2*": [37, 45, 50, 65, 67, 79, 82, 86, 102, 110, 111, 142, 166, 178, 202, 227, 252, 274, 332, 334, 361, 367, 379, 383, 389, 484, 858, 896, 896, 905, 914, 938, 948], "ζ = 1": [48, 48, 50, 65, 77, 80, 92, 106, 107, 116, 122, 132, 134, 135, 177, 260, 260, 272, 327, 331, 356, 366, 369, 386, 396, 491, 832, 890, 896, 900, 907, 927, 958]}, "(0, ζ, 0)": {"ζ = 0": [0, 0, 0, 56, 65, 69, 77, 79, 88, 100, 119, 166, 174, 197, 210, 248, 262, 266, 321, 333, 354, 364, 372, 373, 388, 490, 797, 899, 901, 915, 924, 937, 938], "ζ = 1/2*": [27, 41, 52, 56, 65, 72, 83, 89, 96, 100, 131, 144, 157, 183, 187, 256, 262, 268, 324, 332, 354, 359, 371, 384, 392, 490, 812, 895, 898, 910, 922, 924, 949], "ζ = 1": [48, 48, 50, 65, 77, 80, 92, 106, 107, 116, 122, 132, 134, 135, 177, 260, 260, 272, 327, 331, 356, 366, 369, 386, 396, 491, 832, 890, 896, 900, 907, 927, 958]}, "(0, 0, ζ)": {"ζ = 0": [0, 0, 0, 56, 58, 68, 77, 79, 95, 100, 119, 168, 174, 196, 210, 248, 262, 266, 323, 333, 355, 364, 372, 373, 388, 490, 806, 895, 899, 901, 924, 937, 973], "ζ = 1/4*": [32, 43, 53, 58, 61, 71, 82, 84, 97, 105, 122, 151, 157, 165, 194, 252, 269, 270, 321, 333, 359, 365, 369, 381, 392, 491, 812, 891, 900, 903, 916, 930, 976], "ζ = 1/2": [51, 59, 60, 60, 71, 75, 90, 100, 119, 120, 120, 120, 128, 136, 170, 252, 273, 278, 319, 335, 356, 363, 374, 389, 396, 491, 819, 887, 904, 905, 909, 919, 979]}}, "density_of_states": {"bin_width_cm-1": 50, "percent_of_modes": [6, 19, 11, 8, 3, 7, 6, 15, 0, 3, 0, 0, 0, 0, 0, 0, 3, 4, 13, 1]}, "mean_frequency_cm-1": 352, "mean_frequency_by_element_cm-1": {"Ag": 87, "Cr": 426, "O": 407}, "debye_temperature_of_the_mean_frequency_K": 676, "widest_gap_cm-1": 305, "branch_groups": [{"branches": 18, "range_cm-1": [0, 278], "kinetic_energy_percent": {"O": 52, "Ag": 33, "Cr": 15}}, {"branches": 2, "range_cm-1": [318, 335], "kinetic_energy_percent": {"O": 95}}, {"branches": 5, "range_cm-1": [353, 398], "kinetic_energy_percent": {"O": 84, "Cr": 15}}, {"branches": 1, "range_cm-1": [481, 492], "kinetic_energy_percent": {"Cr": 69, "O": 31}}, {"branches": 7, "range_cm-1": [797, 979], "kinetic_energy_percent": {"O": 76, "Cr": 24}}], "zero_point_energy_meV_per_atom": 65.5, "vibrational_free_energy_meV_per_atom": {"50 K": 65, "100 K": 61, "200 K": 45, "298 K": 21, "600 K": -88, "1000 K": -287}, "vibrational_entropy_J_per_K_mol_atoms": {"50 K": 4.3, "100 K": 10.3, "200 K": 19.8, "298 K": 26.8, "600 K": 41.5, "1000 K": 53.5}, "isochoric_heat_capacity_J_per_K_mol_atoms": {"50 K": 6.4, "100 K": 11.0, "200 K": 16.2, "298 K": 19.0, "600 K": 22.7, "1000 K": 24.1}, "isochoric_specific_heat_at_298_K_J_per_g_K": 0.484, "mean_on_site_force_constant_N_per_m": {"Ag": 63, "Cr": 894, "O": 246}, "rms_displacement_along_one_axis_at_298_K_Å": null, "rms_displacement_along_one_axis_at_0_K_Å": null, "rms_displacement_by_axis_at_298_K_Å": null}, "structure": {"cell": {"a": 7.335, "b": 9.064, "c": 4.885, "beta": 103.07}, "sites": [["Ag", "4g", 0, 0.3042, 0], ["Cr", "4i", 0.2157, 0, 0.4097], ["O", "2c", 0, 0, 0.5], ["O", "4i", 0.3776, 0, 0.6987], ["O", "8j", 0.23, 0.147, 0.2245]], "relaxed_in": "r²SCAN", "starting_structure": "a calculated one from the Alexandria database"}, "ground_state": {"method": "r²SCAN", "program": "dft", "energy_above_hull_meV_per_atom": 0, "magnetic_order": "none"}, "notes_on_the_results": {"notes": ["No mode is imaginary at the wavevectors that were calculated. Between them the interpolation dips to 15i cm⁻¹ in a few modes, which is probably its own error. Calculated directly at q = (0, 2/5, 1/5), where it gave 14i, the lowest mode is 24 cm⁻¹.", "The zone's boundary is listed only where a wave doubles the cell. The softest mode there has 51% of its kinetic energy on Ag, 38% on O and 11% on Cr. O moves furthest.", "The displacements are unsettled and may be far off, and the sums at 50 to 200 K are less sure than the rest, since they rest on the longest waves, which the interpolation makes too soft.", "A mode at Γ or on the zone's boundary is too soft, beside the calculation's noise, to be sure of its frequency or that it's real."]}, "run_times": {"this_property": ["r²SCAN single point, 2 runs (11 atoms): 17 s (192 k-points) and 18 s (160 k-points) on 4 vCPUs (AMD EPYC).", "r²SCAN single point, 106 runs: from 8 s (11 atoms, 192 k-points) to 64 s (55 atoms, 32 k-points) on 16 vCPUs (AMD EPYC), summing to 42 min.", "r²SCAN DFPT permittivity and Born charges with their ground state (11 atoms, 160 k-points, further k-points of its own for the field's response): 17 s on 16 vCPUs (AMD EPYC).", "phonopy, phonon spectrum and thermal properties from given force constants (11 atoms): 5 s on 4 vCPUs (AMD EPYC).", "phonopy, phonon density of states from given force constants (11 atoms): 3 s on 4 vCPUs (AMD EPYC).", "phonopy, phonon dispersion from given force constants (11 atoms): 3 s on 4 vCPUs (AMD EPYC).", "Together these used 11 vCPU-hours."]}}